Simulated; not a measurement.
{"formula": "Ba2Zn2O2TeSe", "space_group": "P3m1", "property": "lattice thermal conductivity", "of": {"temperature_K": 600}, "method": {"name": "the phonons' Boltzmann equation with three-phonon, four-phonon and isotope scattering, and wave-like tunnelling between branches, on forces from r²SCAN", "program": "The DFT code, phono3py 4.13 and FourPhonon 1.3, with our own scripts for the force constants", "known_error": "In our tests near 300 K, some in PBEsol, crystals that were too anharmonic for this method or had imaginary modes came out at 0.3 to 4 times the measured value."}, "notes": ["Te and Se are ordered here on sites with like surroundings, over which a real sample may mix them at random. The conductivity is the ordered model's. Scattering by disorder is left out, so the disordered alloy's may be several times lower, above all where it mixes unlike masses.", "An element's sites are numbered in the order in which the structure lists them.", "Wavevectors q are in the reciprocal axes of the conventional cell.", "The values leave out spin–orbit coupling.", "The remaining notes are on the crystal's structure and ground state.", "The gap of an oxide of Zn, Cd, In or tetravalent Sn in r²SCAN is often half the real one.", "With spin–orbit coupling a gap in r²SCAN is usually too narrow, so it needn't be nearer the real one than the gap without."], "caution": "Some of these results are doubtful; see the notes after them.", "values": {"conductivity_W_per_m_K": null}, "structure": {"cell": {"a": 4.248, "c": 12.517}, "sites": [["Ba", "1a", 0, 0, 0], ["Ba", "1b", "1/3", "2/3", 0.4819], ["Zn", "1c", "2/3", "1/3", 0.2711], ["Zn", "1c", "2/3", "1/3", 0.7892], ["O", "1c", "2/3", "1/3", 0.4217], ["O", "1c", "2/3", "1/3", 0.9403], ["Te", "1a", 0, 0, 0.7044], ["Se", "1b", "1/3", "2/3", 0.2038]], "relaxed_in": "r²SCAN", "starting_structure": "a calculated one from the Open Quantum Materials Database"}, "ground_state": {"method": "r²SCAN", "program": "dft", "energy_above_hull_meV_per_atom": 43, "magnetic_order": "none"}, "notes_on_the_results": {"notes": ["The conductivity isn't settled, since in displacements as large as thermal motion's at 600 K the cubic forces are 32.3% of the harmonic ones, and we trust force constants of the lattice at rest only up to 30%. Its phonons' widths are on average 5.7% of their frequencies. The fitted force constants give no imaginary phonon.", "The solution itself came to 1.41 W/(m K), as a mean over directions. That and the figures below may be far off, and count as no values. In our tests, crystals that were too anharmonic mostly came out at 0.4 to 0.9 times their measured conductivities, but CuI at 4 times. The force constants were fitted to the forces in 170 randomly displaced supercells, with Born charges found by perturbation theory with r²SCAN.", "By direction, the solution came to 1.66 W/(m K) in the plane of a and b, and 0.90 along c.", "The heat capacity is 1.66 MJ/(m³ K). In displacements as large as classical thermal motion's, the cubic forces are 32% of the harmonic ones. The strongest bonds set that figure, which says little of a loosely held atom. Over all the modes, most of which carry little heat, the phonons' widths are on average 5.7% of their frequencies. Four-phonon collisions make 15% of the scattering of those that carry the heat.", "Half of the heat is carried by phonons below 45 cm⁻¹, and nine tenths below 118, in a spectrum that reaches 585 and whose widest gap runs from 360 to 499. Half is carried by free paths of over 8.6 nm, in modes that hold 2.3% of the heat capacity. Half is carried by phonons that are faster than 1.8 km/s, and half by those that live longer than 4.9 ps. These medians follow whichever modes still carry the heat, so more scattering can raise them.", "By frequency, in steps of 50 cm⁻¹ from zero, the shares of the heat are 56, 29, 8, 1, 0, 0 and 5%, with 2% above 350. By branch, counted from the lowest at each wavevector, the first 6 carry 21, 19, 18, 6, 7 and 5%, and the other 18 together 24%.", "These are the 8 modes with the largest shares of the heat on this mesh of 1,445 wavevectors, each with its number of equivalent wavevectors, its frequency, speed and lifetime, and their joint share: branch 3 at q = (1/17, 0, 0), ×6, 22 cm⁻¹, 4.0 km/s, 30 ps, 6.0%; branch 1 at q = (1/17, 0, 0), ×6, 11 cm⁻¹, 2.0 km/s, 74 ps, 3.5%; branch 3 at q = (0, 0, 1/5), ×2, 20 cm⁻¹, 3.6 km/s, 29 ps, 1.8%; branch 2 at q = (1/17, 0, 1/5), ×6, 16 cm⁻¹, 2.1 km/s, 35 ps, 1.8%; branch 2 at q = (0, 1/17, 1/5), ×6, 16 cm⁻¹, 2.1 km/s, 34 ps, 1.6%; branch 2 at q = (1/17, 0, 0), ×6, 11 cm⁻¹, 2.1 km/s, 29 ps, 1.6%; branch 3 at q = (1/17, 0, 1/5), ×6, 29 cm⁻¹, 3.8 km/s, 10 ps, 1.6%; branch 3 at q = (0, 1/17, 1/5), ×6, 28 cm⁻¹, 3.7 km/s, 9.5 ps, 1.4%. The modes nearest Γ also stand for the longer waves that the mesh misses, so their shares, and those of the lowest frequencies, depend on the mesh.", "It would be 21% higher without four-phonon scattering, the same with one isotope of each element, and 3% lower by relaxation times, which treat every collision as resisting the flow. Tunnelling between modes gives 9% of it, or 0.13 W/(m K), which is left out of the shares of the heat above. Our own correction for the longest sound waves, which phono3py's mesh samples poorly, gives 9% of the conductivity. In grains of 100 nm, whose walls scatter every phonon, it is 1.18 W/(m K), or 84% as much. That includes 0.13 W/(m K) of tunnelling, which was calculated again with the walls' scattering added to the modes' widths. Of the heat in those grains, tunnelling aside, half is carried below 53 cm⁻¹ and nine tenths below 130, and the lowest three branches carry 51%. With tunnelling, the conductivity within such a grain is 1.40 W/(m K) along a, 1.40 along b and 0.72 along c. Tunnelling isn't calculated again for the mean values without four-phonon scattering and with one isotope of each element, but is held at 0.13 W/(m K).", "By the fitted force constants, the lowest optical mode at Γ is 42 cm⁻¹, moving the atoms mostly perpendicular to c, with 44% of its kinetic energy on Ba (27% on Ba2 and 16% on Ba1), 24% on Zn (13% on Zn1 and 11% on Zn2), 17% on Te and 11% on Se; and the lowest mode of the waves that double the cell, at A, is 26 cm⁻¹, moving the atoms mostly perpendicular to c, with 40% of its kinetic energy on Ba (40% on Ba1), 31% on Te and 21% on Zn (18% on Zn2). Under 40 cm⁻¹ the fit can be off by tens of cm⁻¹, and can hide a weak instability. A mode can be low because its atoms are heavy, so these shares needn't show which atom is held most loosely.", "At 600 K its phonons are strongly damped. Heat then also shifts their frequencies, which is left out, and can change the value by a third or more.", "A separate calculation of its harmonic spectrum, by frozen waves, found no imaginary mode at its own wavevectors."]}, "run_times": {"this_property": ["Drawing of randomly displaced supercells: 2 s on 4 vCPUs (Intel Xeon).", "r²SCAN single point, 126 runs: from 6 s (40 atoms, 8 k-points) to 37 s (40 atoms, 24 k-points) on 16 vCPUs, summing to 24 min.", "r²SCAN single point, 48 runs: from 16 s (32 atoms, 2×2×2 k-mesh) to 29 s (24 atoms, 16 k-points) on 4 vCPUs (AMD EPYC), summing to 18 min.", "r²SCAN DFPT permittivity and Born charges with their ground state (8 atoms, 144 k-points, further k-points of its own for the field's response): 22 s on 16 vCPUs (AMD EPYC).", "phono3py and FourPhonon, phonon Boltzmann transport with three-phonon scattering and randomly sampled four-phonon processes, after a fit of force constants to given forces (8 atoms, 1,445 three-phonon q-points): 5.1 min on 16 vCPUs (AMD EPYC).", "Together these used 9.2 vCPU-hours."]}}